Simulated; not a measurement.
{"formula": "Tl2Te", "space_group": "C2/c", "property": "orbital make-up of the electronic states", "method": {"name": "r²SCAN+rVV10, with Löwdin's projections of the states", "program": "our DFT code", "known_error": "In our tests on 61 crystals, our DFT code and VASP agreed within 0.05 eV on a centre and 1 point on a share nine times in ten, but another choice of orbitals often changes a share by 10 to 60% of itself, and typically moves a centre by 0.1 eV, or by 0.3 for an early metal's d and 0.7 for a metal's p."}, "notes": ["Our DFT code projects the states on free atoms' orbitals, made orthogonal by Löwdin's method, and our own script averages over energy, so counts and shares are approximate.", "A shell's centre is the mean energy of the middle 80% of its filled states, over all its element's atoms, and its marks are the means around their 10% and 90% points. Its count includes its share of the bonds, so a formally empty shell has one too.", "Energies are from the valence-band top, and states are counted down to −17 eV. A shell may have gaps between its marks, so its centre is a mean and needn't be a level. Weight in a distant band can pull a mark far out, and the centre too.", "The shares of the highest filled and the lowest empty state are means over any states that are degenerate with them. Those within 0.3 eV can differ, since a flatter band nearby can outweigh that state.", "The rest of the states lies in shells that aren't named, such as most elements' outer s, or in no orbital, as between the atoms.", "These states are calculated without spin–orbit coupling, which would split Te 5p and Tl 6p.", "The remaining notes are on the crystal's structure and ground state.", "Without spin–orbit coupling, a narrow gap in r²SCAN+rVV10 of a compound of Sb, Te, Hg or Tl can be too wide as well as too narrow.", "With spin–orbit coupling a gap in r²SCAN+rVV10 is usually too narrow, so it needn't be nearer the real one than the gap without."], "caution": "The crystal's structure or ground state is in some doubt; see the notes after the results.", "structure": {"cell": {"a": 15.772, "b": 9.006, "c": 31.335, "beta": 100.61}, "sites": [["Tl", "8f", 0.0074, 0.2342, 0.1447], ["Tl", "8f", 0.0407, 0.2641, 0.8083], ["Tl", "8f", 0.0853, 0.0987, 0.5867], ["Tl", "8f", 0.0845, 0.4141, 0.93], ["Tl", "8f", 0.105, 0.4374, 0.2398], ["Tl", "8f", 0.1343, 0.4725, 0.0374], ["Tl", "8f", 0.1424, 0.0768, 0.0005], ["Tl", "8f", 0.1471, 0.0488, 0.6962], ["Tl", "8f", 0.1971, 0.0941, 0.3126], ["Tl", "8f", 0.2113, 0.2357, 0.438], ["Tl", "8f", 0.2201, 0.2353, 0.1209], ["Te", "4e", 0, 0.0975, 0.25], ["Te", "8f", 0.0332, 0.2447, 0.4838], ["Te", "8f", 0.1001, 0.4187, 0.6286], ["Te", "8f", 0.1132, 0.0682, 0.895], ["Te", "8f", 0.1603, 0.4288, 0.3522], ["Te", "8f", 0.2326, 0.2538, 0.7741]], "relaxed_in": "r²SCAN+rVV10", "starting_structure": "a measured one from the Crystallography Open Database"}, "values": {"filled_shells": {"Tl 6s": {"electrons_per_atom": 1.8, "centre_eV": -5.25, "lower_mark_eV": -7.3, "upper_mark_eV": -1.3}, "Tl 6p": {"electrons_per_atom": 1.2, "centre_eV": null, "lower_mark_eV": null, "upper_mark_eV": -1.1}, "Te 5s": {"electrons_per_atom": 1.7, "centre_eV": -10.64, "lower_mark_eV": -12.0, "upper_mark_eV": -7.2}, "Te 5p": {"electrons_per_atom": 4.3, "centre_eV": -1.99, "lower_mark_eV": -5.4, "upper_mark_eV": -0.7}}, "shares_within_0.3_eV_of_the_valence_band_top_percent": {"Te 5p": 53, "Tl 6s": 27, "Tl 6p": 17, "Te 5s": 1, "the rest": 2}, "shares_within_0.3_eV_of_the_conduction_band_bottom_percent": {"Tl 6p": 72, "Te 5p": 11, "Te 5s": 8, "Tl 6s": 7, "the rest": 3}, "shares_of_the_highest_filled_state_percent": {"Te 5p": 55, "Tl 6s": 34, "Tl 6p": 9, "the rest": 1}, "shares_of_the_lowest_empty_state_percent": {"Tl 6p": 81, "Te 5p": 6, "Tl 6s": 6, "Te 5s": 4, "the rest": 2}}, "ground_state": {"method": "r²SCAN+rVV10", "program": "our DFT code", "energy_above_hull_meV_per_atom": 0, "magnetic_order": "none"}, "notes_on_the_results": {"notes": ["Part of Tl 6p lies far down, among the s bands, which pull its lower mark down to −10.8 eV, and can pull its centre too, which comes out at −3.88 eV, so neither is given as a value.", "The remaining notes are on the crystal's structure and ground state.", "The ground state's band edges weren't searched for again with spin–orbit coupling, so its gap with that may be too wide."]}, "run_times": {"this_property": ["Our DFT code, r²SCAN+rVV10 single point with density of states (66 atoms, 4×4×4 k-mesh, 7×7×7 k-mesh for the density of states): 95 min on 16 vCPUs (Intel Xeon)."]}}